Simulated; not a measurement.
{"formula": "SbOF3", "space_group": "Imma", "property": "spin–orbit splittings at the band edges", "method": {"name": "r²SCAN with spin–orbit coupling", "program": "dft", "known_error": "In our tests on 11 semiconductors with no atom heavier than tellurium, r²SCAN's split-off energies were typically 5% under the measured ones (in Carrier and Wei, arXiv:cond-mat/0403409), while its gaps are usually too narrow, and its spin splittings have had only one test against measurement (Sakano et al., arXiv:1205.3005)."}, "notes": ["The bands, and so the gap, were made self-consistent with spin–orbit coupling, with no atom moved.", "The crystal has an inversion, which with time reversal keeps every level twofold, so no band's spins are split.", "The remaining notes are on the crystal's structure and ground state.", "The gap of a halide in r²SCAN+rVV10 is typically 25 to 35% too narrow, by our tests."], "caution": "The crystal's structure or ground state is in some doubt; see the notes after the results.", "values": {"r²SCAN_gap_without_the_coupling_eV": 2.79, "r²SCAN_gap_with_the_coupling_eV": 2.79, "valence_top_at": "Γ", "conduction_bottom_at": "Γ", "valence_spin_splitting_meV": 0, "valence_spin_splitting_coefficient_α_eV_Å": 0, "conduction_spin_splitting_meV": 0, "conduction_spin_splitting_coefficient_α_eV_Å": 0}, "structure": {"cell": {"a": 6.158, "b": 7.464, "c": 5.718}, "sites": [["Sb", "4c", 0.25, 0.25, 0.25], ["O", "4e", 0, 0.25, 0.0469], ["F", "4e", 0, 0.25, 0.4922], ["F", "8g", 0.25, -0.0022, 0.25]], "relaxed_in": "r²SCAN+rVV10", "starting_structure": "a calculated one from the Alexandria database"}, "ground_state": {"method": "r²SCAN+rVV10", "program": "dft", "energy_above_hull_meV_per_atom": 95, "magnetic_order": "none"}, "notes_on_the_results": {"notes": ["Without the coupling, neither edge is a threefold level that lies clear of the other bands, so no split-off energy is given.", "The remaining notes are on the crystal's structure and ground state.", "Another structure of this formula, one built by analogy with a form of IOF₃, in space group P2_12_12_1, whose strongest bonds, judged by their lengths, form a three-dimensional network, lies 89 meV per atom below the crystal."]}, "run_times": {"this_property": ["r²SCAN single point, 2 runs (10 atoms): 4 s (4×4×4 k-mesh) and 6 s (288 k-points) on 4 vCPUs (AMD EPYC).", "r²SCAN single point with band energies, 2 runs (10 atoms, 4×4×4 k-mesh): 3 s (bands at 4 k-points) and 7 s (bands at 95 k-points) on 4 vCPUs (AMD EPYC).", "r²SCAN+SOC single point with band energies (10 atoms, 4×4×4 k-mesh, with a search for the band edges over many further k-points): 3 s on 16 vCPUs (AMD EPYC).", "Together these used 2.1 vCPU-minutes."]}}